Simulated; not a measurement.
{"material": "amorphous Sb₂₇Si₁₂Se₆₁", "family": "selector and phase-change alloys", "design": {"base": "Se", "second": "Sb", "second_percent": 27, "third": "Si", "third_percent": 12, "fourth": null, "fourth_percent": 0}, "nominal_atomic_percent": {"Sb": 27.0, "Se": 61.0, "Si": 12.0}, "method": "One cell of this glass, which learned potentials quenched from the melt and DFT then relaxed. One cell's values scatter about the glass's. The melts were cooled under a load, which was chosen to bring six trial glasses near their measured densities. So fast a quench leaves more disorder than a real glass has, and the composition may really crystallise or unmix. VASP then calculated the cells in r²SCAN+rVV10 at one k-point, without spin. A cell counts as relaxed if no force is over 0.15 eV/Å. A learned potential proposes how the ions follow a strain or a field, and directions in which it slides are pinned. That can leave one cell's modulus a fifth too high. The moduli are Voigt's averages, an upper bound. Neighbours are counted within 0.4 Å of the sum of their covalent radii but not across four-membered rings, and their means are over the atoms. The mean bond length averages each kind of bond's median. The formation energy is from the elements' crystals and molecules, whose runs had their own cutoff and k-meshes, with no correction. The electrons' responses are plain r²SCAN's. The spectrum is of independent electrons on a finer mesh, with the empty bands raised by HSE06's shift. Tauc's line is fitted where α is 100,000 to 400,000 per cm. The index is at 1550 nm, from that spectrum alone. The index leaves out the defects' absorption, below the Tauc gap or under 0.25 eV in r²SCAN. A nearly gapless cell's index can be a fifth from the others'.", "check_against_measurements": {"summary": "Against measurements on chalcogenide films and glasses, this method's mean error, and its root-mean-square error in a change, were: density 3% low and 4% (32 cases, and 1 with no value); Young's modulus 14% low and 20% (32 cases); index 7% high and 11% (18 cases); dielectric constant κ 4% high and 24% (8 cases, and 2 with no value); Tauc gap 22% low and 29% (27 cases). Over amorphous materials of all sorts, they were 1% high and 2% for 50 bond lengths, and 1% high and 13% for 53 coordination numbers. Between like materials the Tauc gap did no better than predicting no change. There were too few cases to judge dielectric constant κ. No formation energy or thermal conductivity was compared.", "properties": {"density": {"bar": "met", "least_change_taken_as_resolved": "10%"}, "Young's modulus": {"bar": "missed, with an error in a change of 20%, against a bar of 13% and 44% for predicting no change", "least_change_taken_as_resolved": "22%"}, "refractive index": {"bar": "missed, with an error in a change of 11%, against a bar of 3.5% and 22% for predicting no change", "least_change_taken_as_resolved": "13%"}, "mean bond length": {"bar": "missed, with an error in a change of 2.7% among films, against a bar of 2% and 22% for predicting no change", "least_change_taken_as_resolved": "4%"}, "mean coordination number": {"bar": "missed, with an error in a change of 13% (15% among films), against a bar of 10% and 69% for predicting no change", "least_change_taken_as_resolved": "17%"}}, "failed": {"Tauc gap, between like materials": "an error in a change of 29%, against a bar of 9% and 24% for predicting no change"}}, "atoms_in_the_cell": {"Sb": 26, "Se": 60, "Si": 12}, "density_g_per_cm3": 4.504, "youngs_modulus_gpa": 14.036, "mean_coordination": 2.612, "mean_bond_length_angstrom": 2.513, "formation_energy_ev_per_atom": -0.269, "bulk_modulus_gpa": 13.129, "shear_modulus_gpa": 5.309, "failures": [], "structure_from_the_learned_potential": {"cubic_cell_side_angstrom": 14.553, "positions_angstrom": {"Sb": [[0.837, 7.995, 2.7], [13.771, 7.709, 13.515], [7.388, 10.403, 5.465], [11.607, 6.82, 7.246], [4.013, 12.32, 13.136], [11.373, 1.519, 11.767], [3.945, 12.182, 8.872], [5.469, 8.909, 10.53], [3.101, 1.756, 0.681], [13.251, 11.604, 2.368], [6.56, 2.148, 3.699], [7.618, 12.108, 10.299], [1.268, 9.533, 5.662], [5.403, 1.235, 11.72], [4.602, 5.726, 2.397], [9.358, 7.477, 0.367], [12.342, 4.498, 14.14], [3.281, 5.467, 14.298], [12.265, 0.551, 0.915], [0.657, 3.894, 4.173], [4.659, 11.329, 5.307], [2.626, 4.514, 10.493], [6.377, 4.651, 11.637], [8.828, 3.361, 0.081], [9.872, 12.972, 5.139], [13.519, 1.273, 6.989]], "Se": [[7.464, 5.699, 0.478], [10.0, 4.216, 5.183], [10.172, 4.444, 12.667], [7.782, 2.084, 11.667], [5.172, 3.486, 13.686], [1.346, 10.674, 8.075], [6.075, 8.384, 8.005], [5.424, 0.052, 4.751], [13.433, 2.324, 13.184], [7.964, 9.633, 0.762], [0.899, 2.788, 9.388], [8.091, 12.013, 3.406], [9.809, 7.574, 2.947], [6.45, 2.931, 6.281], [2.179, 2.615, 5.856], [3.729, 8.912, 5.236], [10.939, 3.72, 1.647], [13.427, 13.229, 7.033], [6.474, 0.173, 1.26], [2.297, 6.137, 3.908], [2.056, 11.644, 0.163], [13.6, 7.987, 8.499], [12.979, 14.178, 10.878], [11.149, 13.066, 2.331], [5.877, 14.006, 9.565], [1.382, 0.328, 2.117], [12.747, 1.671, 4.494], [14.459, 5.866, 11.645], [12.316, 9.952, 4.438], [10.98, 1.392, 7.628], [12.139, 10.963, 9.331], [1.635, 7.857, 0.24], [4.461, 6.695, 11.433], [7.421, 12.374, 12.895], [10.917, 11.35, 12.563], [4.743, 11.588, 2.695], [9.742, 8.487, 8.052], [4.184, 3.265, 3.059], [9.545, 13.823, 10.011], [2.054, 0.436, 13.079], [14.406, 9.784, 12.09], [14.094, 4.818, 6.341], [8.051, 12.361, 7.011], [11.345, 7.831, 11.525], [13.55, 13.094, 14.314], [1.373, 11.941, 4.689], [4.93, 3.154, 9.882], [7.828, 8.792, 11.631], [2.696, 5.658, 8.188], [4.781, 9.808, 13.521], [2.529, 11.863, 11.01], [13.237, 6.587, 2.765], [8.177, 5.093, 8.549], [2.575, 14.101, 7.7], [9.225, 0.809, 4.292], [10.227, 0.425, 13.851], [1.462, 3.806, 0.559], [11.731, 5.034, 9.186], [12.262, 9.654, 0.861], [7.544, 6.579, 5.434]], "Si": [[10.701, 2.06, 5.482], [7.99, 4.519, 6.326], [1.323, 3.966, 7.513], [7.947, 7.176, 7.617], [11.35, 12.621, 10.696], [11.872, 8.475, 2.8], [6.092, 13.383, 2.949], [12.898, 6.67, 10.207], [1.148, 13.717, 0.164], [7.031, 10.144, 13.316], [12.259, 9.943, 11.359], [1.059, 12.612, 6.882]]}}, "structure_relaxed_by_dft": {"cubic_cell_side_angstrom": 14.483, "positions_angstrom": {"Sb": [[0.983, 7.892, 2.893], [14.0, 7.817, 13.663], [7.477, 10.25, 5.518], [11.311, 6.543, 7.509], [4.091, 12.478, 13.226], [11.12, 1.642, 11.688], [3.785, 11.989, 8.797], [5.219, 8.692, 10.556], [3.272, 1.88, 0.752], [13.28, 11.825, 2.43], [6.269, 1.993, 3.46], [7.619, 11.973, 9.831], [1.297, 9.36, 5.784], [5.544, 0.916, 11.184], [5.409, 4.891, 2.807], [9.53, 7.694, 0.429], [11.972, 4.787, 13.862], [4.304, 5.456, 0.176], [12.091, 0.728, 0.812], [0.469, 4.016, 4.269], [4.703, 11.17, 5.495], [2.421, 4.314, 10.572], [6.397, 4.464, 11.09], [8.527, 3.742, 0.392], [9.981, 12.983, 4.72], [13.181, 1.244, 6.937]], "Se": [[7.505, 6.135, 0.814], [9.909, 4.2, 4.786], [9.684, 4.511, 12.618], [7.796, 2.041, 11.009], [5.655, 3.504, 13.431], [1.234, 10.611, 8.179], [5.854, 7.896, 8.113], [5.393, 14.087, 4.804], [13.169, 2.55, 13.103], [8.287, 9.971, 0.486], [0.638, 2.631, 9.505], [8.068, 11.73, 3.385], [9.831, 7.994, 2.996], [6.465, 2.797, 6.013], [1.82, 2.514, 5.954], [3.741, 8.683, 5.541], [10.913, 4.063, 1.598], [13.235, 13.1, 6.779], [6.124, 14.101, 1.09], [2.171, 6.023, 4.237], [2.126, 11.872, 0.364], [13.381, 7.871, 8.44], [12.828, 14.293, 10.774], [10.986, 12.943, 2.05], [5.922, 13.886, 9.008], [1.245, 0.722, 1.991], [12.635, 1.566, 4.371], [0.182, 6.127, 11.62], [12.412, 10.18, 4.506], [10.558, 1.354, 7.28], [12.194, 10.932, 9.368], [1.832, 7.805, 0.4], [4.345, 6.463, 11.47], [7.282, 12.402, 12.445], [10.864, 11.418, 12.544], [4.777, 11.003, 2.897], [9.547, 8.329, 8.283], [3.794, 2.905, 3.365], [9.524, 13.74, 9.825], [2.15, 0.606, 12.953], [14.446, 9.915, 12.166], [13.629, 4.607, 6.498], [8.542, 12.078, 6.976], [11.373, 7.895, 11.631], [13.491, 13.239, 14.196], [1.499, 11.767, 4.769], [4.664, 2.957, 9.647], [7.654, 8.719, 11.502], [2.41, 5.515, 8.28], [4.807, 9.904, 13.607], [2.61, 11.956, 11.062], [13.161, 6.7, 2.864], [8.344, 4.81, 8.264], [2.435, 13.992, 7.73], [9.088, 0.815, 3.829], [10.007, 0.518, 13.757], [2.067, 4.136, 0.265], [11.672, 4.963, 9.594], [12.542, 9.781, 0.937], [7.478, 6.582, 5.388]], "Si": [[10.515, 2.017, 5.114], [7.972, 4.431, 6.013], [0.995, 3.844, 7.633], [7.854, 6.978, 7.634], [11.313, 12.614, 10.636], [11.975, 8.678, 2.879], [5.923, 12.965, 2.955], [12.905, 6.713, 10.33], [1.162, 13.911, 0.108], [7.004, 10.21, 13.108], [12.291, 9.995, 11.448], [0.947, 12.506, 6.88]]}}, "run_times": ["melt and quench on a learned NEP in LAMMPS, and an anneal on PET-MAD-S 1.6, 6 runs (98 to 102 atoms): 1,362 to 1,410 s each on 4 vCPUs (AMD EPYC).", "r²SCAN+rVV10 relaxation in VASP, 6 runs (98 to 102 atoms): 622 to 2,090 s each on 16 vCPUs (AMD EPYC, Intel Xeon).", "r²SCAN response to a field in VASP, 4 runs (98 to 102 atoms): 1,742 to 5,127 s each on 16 vCPUs (AMD EPYC, Intel Xeon).", "r²SCAN+rVV10 force constants in VASP, 4 runs (98 to 102 atoms): 689 to 1,058 s each on 16 vCPUs (AMD EPYC).", "r²SCAN+rVV10 elastic constants in VASP, 6 runs (98 to 102 atoms): 634 to 1,740 s each on 16 vCPUs (AMD EPYC, Intel Xeon).", "HSE06 levels in VASP, 4 runs (98 to 102 atoms): 146 to 321 s each on 16 vCPUs (AMD EPYC).", "r²SCAN optical spectrum in VASP, 4 runs (98 to 102 atoms): 624 to 1,029 s each on 16 vCPUs (AMD EPYC)."]}